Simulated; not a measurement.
{"formula": "TiCo2Pd", "space_group": "P4/mmm", "property": "magnetocrystalline anisotropy and orbital moments", "method": {"name": "r²SCAN with spin–orbit coupling, in the projected form, by second variation, summed by tetrahedra, without the spins' canting", "program": "dft", "known_error": "On 20 ferromagnetic metals in our tests, given their measured structures and orders, it had the measured easy direction for 16 and the anisotropy constant within a factor of two for 10, but another order can reverse its sign. r²SCAN has no unique form for spins that can tilt. On 60 random magnets with small cells, in the DFT code but with smearing, older PAW data and coarser k-meshes, the spin–orbit part in its multicollinear form, which we trust less, differed from the projected form's by a median of 21%, and had the other sign for 6."}, "notes": ["The anisotropy field is 2K/M, the magnetic hardness is √(K/μ₀M²), and the bound on the energy product is for a coercivity as large as that field.", "The anisotropy is for 0 K, and includes the dipolar energy. We haven't tested the orbital moments against measurements.", "The remaining notes are on the crystal's structure and ground state.", "r²SCAN puts the magnetic metals Cr, Fe and Co too low in energy beside many of their compounds, so one that has been made can seem unstable, most of all where that element is among its competing phases.", "r²SCAN can give a metal moments that are too large, or that the real one lacks, and can choose the wrong order."], "values": {"anisotropy_constant_MJ_per_m3": 0.62, "anisotropy_energy_meV_per_magnetic_atom": 0.099, "easy_axis": "c", "direction_is_clear_of_the_k_point_error": true, "anisotropy_field_T": 3.7, "magnetic_hardness_parameter": 2.11, "bound_on_the_energy_product_kJ_per_m3": 34, "spin_magnetisation_T": 0.42, "orbital_moments_μB": {"spins along c": {"Ti": -0.002, "Co": 0.07, "Pd": -0.002}, "spins along a": {"Ti": -0.014, "Co": 0.06, "Pd": 0.002}}}, "structure": {"cell": {"a": 3.677, "c": 3.802}, "sites": [["Ti", "1a", 0, 0, 0], ["Co", "2e", 0, 0.5, 0.5], ["Pd", "1c", 0.5, 0.5, 0]], "relaxed_in": "r²SCAN", "starting_structure": "a calculated one from the Alexandria database"}, "ground_state": {"method": "r²SCAN", "program": "dft", "energy_above_hull_meV_per_atom": 60, "magnetic_order": "ferrimagnetic"}, "notes_on_the_results": {"notes": ["Spin–orbit coupling is added to the collinear state by second variation. In r²SCAN the spin moments within atomic spheres are Ti −0.68, Co 1.52 μB. The magnetic atoms are taken to be those of Co.", "The easy axis is c. Spins at right angles to it, along a, cost 0.099 meV per magnetic atom more, so K = 0.62 MJ/m³, to within about 0.08 from the k-points and how they are summed.", "In meV per magnetic atom, the energy along a less that along c is made of +0.125 from spin–orbit coupling in second variation with smearing, +0.000 from removing the smearing and −0.026 from the dipolar fields between the atoms (without a sample's shape). Half the change in each element's spin–orbit energy is Ti +0.021, Co +0.127, Pd −0.023. That splits what two elements cause together equally between them, and would add up to the first part if second order were exact.", "Orbital moments are means over a site's atoms, projected on orthogonalised (Löwdin) atomic orbitals, in second variation, and positive where parallel to the atom's spin.", "The dipolar part is summed over the spin density of the run without spin–orbit coupling. It leaves out each atom's field on itself, taking an atom to be all the points that lie nearest to it.", "In its projected form, r²SCAN sees the spin density only along the direction that is being tested, so a tilt of the spins away from that direction has no exchange field. Symmetry lets the spins cant when they lie along some of these directions. The projected form leaves out the energy of that canting, which can exceed the whole anisotropy, and reverse its sign.", "The finest k-mesh has 5,488 points. The directions' energies are summed on it by tetrahedra, which have no smearing but converge more slowly with the k-mesh. The density, the spin and orbital moments and the elements' shares have a Gaussian smearing of 0.1 eV. The PAW data and the cutoff, of 561 eV, are the defaults of the DFT code."]}, "run_times": {"this_property": ["r²SCAN single point (4 atoms, 686 k-points, spin-polarised): 12 s on 4 vCPUs (Intel Xeon).", "NumPy and SciPy, dipolar sum over the spin density: 2 s on 4 vCPUs (Intel Xeon).", "r²SCAN single point with force-theorem magnetic anisotropy, continued from the converged state (4 atoms, 686 k-points, 5,488-point k-mesh for the non-self-consistent bands, spin-polarised): 70 s on 4 vCPUs (Intel Xeon).", "Together these used 5.6 vCPU-minutes."]}}